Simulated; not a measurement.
{"formula": "TbCu2In", "space_group": "Fm-3m", "property": "plasma frequency and Fermi velocity", "method": {"name": "r²SCAN", "program": "Our DFT code and BoltzTraP2 26.3.1", "known_error": "In our tests on 28 metals, its plasma frequencies missed the measured ones by 13% in the median and were mostly too high, most of all in the magnets Fe and FeSn, at 1.7 and 2.6 times the measured."}, "notes": ["BoltzTraP2 interpolated the bands from 256 irreducible k-points. The sums over the Fermi surface are at 300 K, without spin–orbit coupling. The plasma frequency is Drude's, unscreened. All electrons are taken to have one mean free path λ, which isn't calculated. Correlations that make electrons heavier are left out.", "The remaining notes are on the crystal's structure and ground state.", "Tb is calculated as trivalent, with its 4f electrons held in the core, so their moment and levels are left out. Its PAW file is pslibrary's, regenerated with an added f projector that was set by agreement with VASP."], "values": {"plasma_frequency_eV": 5.01, "rms_fermi_velocity_1e5_m_per_s": 7.29, "resistivity_times_mean_free_path_1e-16_ohm_m2": 14.9}, "structure": {"cell": {"a": 6.593}, "sites": [["Tb", "4a", 0, 0, 0], ["Cu", "8c", 0.25, 0.25, 0.25], ["In", "4b", 0.5, 0.5, 0.5]], "relaxed_in": "r²SCAN", "starting_structure": "a measured one from the Crystallography Open Database"}, "ground_state": {"method": "r²SCAN", "program": "our DFT code", "energy_above_hull_meV_per_atom": 29, "magnetic_order_without_4f_moments": "none"}, "notes_on_the_results": {"notes": ["On their own k-mesh, these sums have 0.32 states per eV and atom at the Fermi level."]}, "run_times": {"this_property": ["Our DFT code, r²SCAN single point with band energies, 5 runs (4 atoms, 9×9×9 k-mesh): from 7 s (bands at 45 k-points) to 15 s (bands at 320 k-points) on 4 vCPUs (AMD EPYC), summing to 53 s.", "BoltzTraP2, band interpolation and Boltzmann transport, 3 runs (4 atoms, 4 bands): from 10 s (45 irreducible k-points) to 12 s (256 irreducible k-points) on 4 vCPUs (Intel Xeon), summing to 32 s.", "Together these used 5.7 vCPU-minutes."]}}